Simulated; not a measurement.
{"material": "amorphous SiO₂/largely crystalline HfO₂ with an oxide layer of 50% Po and 50% Zr", "family": "dipole layers between amorphous silica and largely crystalline hafnia", "design": {"dopant": "Zr", "codopant": "Po", "share": 50}, "added_cations_1e14_per_cm2": {"Po": 3.63, "Zr": 3.63}, "method": "Learned potentials made this structure. NEP89 quenched the two films, and PET-MAD relaxed them, and then, with every mass set to 25 u, melted the middle of the stack at 5000 K, held it at 3200 K for 4.5 ps, cooled it to 1400 K in 9 ps and then to 100 K, and relaxed it. r²SCAN at 500 eV (PAW, Γ point, dipole correction) then relaxed it for up to 12 steps, towards 0.12 eV/Å. Atoms tagged 0 stayed where the potentials put them, and those tagged 2 moved as one body. The undoped stacks' and crystalline oxides' values were calculated beforehand in the DFT code, with the same PAW files. A threshold shift is the vacuum step of a blank, which is the same stack with a layer of HfO₂, less this stack's.", "check_against_measurements": "This method missed its check: for six elements, differences between mean shifts were 0.32 V off, where 0.25 was allowed and predicting no change gives 0.44. That supports a large change's direction, and not its size. The other quantities are unchecked. No measured shift was compared for Po. No measured shift was compared for Zr.", "limits": "There is no silicon channel, gate metal or fixed charge, and the layer was put at the interface by hand. The potentials have no explicit long-range electrostatics. PET-MAD's energies favour large dipoles more than r²SCAN's do, so it probably exaggerates differences between layers. The slab's free faces can set its gap. The melt's height is fixed by an assumed volume for each oxide, which the added thickness mostly repeats.", "note": "This is one small glass. Its step scatters from glass to glass by 0.6 to 1.2 V, depending on the layer, so only the mean of many is a prediction. A state's shares are as the DFT code divides it among the atoms, and another division would give other shares.", "zero_of_the_shifts": "The blank only adds HfO₂ to HfO₂, which should shift nothing, yet its vacuum step lies 0.26 ± 0.05 V from that of the stack with no layer, for an unknown cause. So the zero of these shifts is unsure by about that much, and those from the blank were mostly more negative than the measured ones.", "threshold_shift_of_all_cells_V": {"mean": -0.656, "standard_error": 0.065, "cells": 125, "mean_from_the_stack_with_no_layer": -0.385}, "r2SCAN": {"vacuum_step_hafnia_less_silica_eV": -1.544, "slab_gap_eV": 3.788, "highest_filled_state_shares": {"O": 0.95, "Si": 0.0, "Hf": 0.05, "Po": 0.0, "Zr": 0.0}, "lowest_empty_state_shares": {"O": 0.44, "Si": 0.0, "Hf": 0.13, "Po": 0.4, "Zr": 0.02}, "threshold_shift_V": 0.161, "largest_force_left_eV_per_angstrom": 0.045, "dopants": {"Po": {"effective_coordination_number": 3.68, "oxygen_bond_angstrom": 2.075, "share_of_its_oxygens_on_Si": 0.27, "share_of_its_oxygens_on_Hf": 0.67}, "Zr": {"effective_coordination_number": 5.15, "oxygen_bond_angstrom": 2.069, "share_of_its_oxygens_on_Si": 0.56, "share_of_its_oxygens_on_Hf": 0.33}}, "Si_O_Si_bridges": 40, "oxygens_on_one_Si": 16, "O_O_bonds": 0}, "structure_from_the_learned_potentials": {"cell_angstrom": [10.5, 10.5, 29.0], "elements": "O O O O O O O O Si O Si O O O Si O Si O O Si O Si O O Si Si Si O O O Si O O O Si O Si O O O Si O O O O O O O O Si Si Si Si O Si O O O O Si O O Si O Si O Si O O O Si Si Hf O O Hf Hf O O O O Hf O O O O O Hf O Hf O O O O Hf O O Hf O Hf O Hf O O O O O O Hf O O O O Hf Hf Hf O Hf O O Hf O O O Hf O Hf O O O Hf Hf O O Hf O Hf O O O Hf O Hf O O O O O O Po Zr Po O O Zr O O O Po Zr Po O O O O O Zr O", "tags": "001010101101101100101000000111100101010101101000101000101111001110101011212122221212212111121121211212122211222212112122112122122122112111121211111111111111111111111111", "positions_angstrom": [[5.346, 7.885, 5.35], [6.791, 5.822, 5.751], [1.075, 2.546, 14.282], [0.037, 2.566, 6.566], [9.116, 5.782, 11.94], [3.437, 4.273, 7.985], [1.161, 5.88, 11.094], [1.665, 0.792, 5.598], [7.765, 9.326, 13.08], [7.566, 1.276, 10.456], [1.586, 2.216, 6.36], [7.458, 4.928, 9.994], [7.352, 8.168, 14.215], [2.336, 8.826, 7.097], [8.416, 0.642, 9.235], [1.672, 2.579, 9.9], [7.77, 0.373, 6.199], [4.191, 5.452, 5.727], [2.191, 8.74, 11.515], [1.474, 7.513, 7.573], [6.428, 5.722, 12.357], [8.383, 5.905, 6.02], [7.542, 0.557, 7.795], [5.347, 9.317, 7.547], [9.937, 8.491, 5.81], [5.214, 8.133, 8.661], [2.143, 9.734, 5.736], [3.102, 3.933, 11.629], [3.719, 9.041, 13.956], [3.999, 8.58, 9.623], [0.885, 1.133, 10.192], [5.153, 6.782, 7.746], [8.458, 3.424, 7.886], [5.443, 2.802, 12.09], [2.932, 2.97, 8.8], [8.067, 3.572, 12.277], [5.375, 6.476, 6.149], [8.684, 9.576, 9.476], [8.534, 5.994, 7.646], [3.564, 6.453, 11.881], [9.028, 3.075, 6.388], [10.108, 4.614, 14.672], [9.969, 4.84, 9.509], [8.937, 9.77, 5.9], [9.375, 7.28, 9.995], [9.098, 7.178, 5.274], [3.725, 9.862, 5.294], [1.899, 6.135, 6.793], [9.959, 1.233, 9.355], [8.52, 4.809, 8.756], [8.088, 8.27, 10.138], [2.922, 4.879, 6.554], [5.168, 9.394, 5.918], [10.449, 7.977, 7.265], [1.168, 4.127, 14.563], [0.84, 8.941, 5.031], [6.614, 7.942, 9.495], [1.787, 10.344, 9.582], [0.735, 0.81, 11.824], [2.398, 5.328, 11.995], [6.382, 10.398, 5.485], [2.355, 1.893, 7.747], [2.396, 8.856, 9.924], [4.201, 2.559, 9.732], [9.121, 4.736, 15.959], [8.192, 1.866, 5.691], [4.021, 2.623, 11.364], [2.261, 3.598, 5.763], [1.69, 7.585, 9.162], [8.988, 4.465, 5.536], [10.119, 5.984, 10.654], [7.675, 4.989, 11.658], [3.917, 2.478, 23.543], [1.862, 5.778, 18.19], [2.628, 4.231, 23.913], [8.13, 5.878, 19.877], [1.251, 4.23, 22.444], [0.129, 9.48, 22.147], [7.909, 5.973, 21.953], [7.903, 9.475, 21.952], [8.003, 5.765, 15.378], [3.913, 9.478, 23.544], [9.237, 4.028, 19.739], [5.382, 5.979, 22.146], [5.068, 7.728, 23.965], [9.988, 0.748, 16.268], [2.655, 9.478, 21.961], [7.936, 2.415, 19.867], [2.088, 7.771, 20.15], [0.295, 4.349, 18.561], [10.088, 5.516, 17.019], [7.873, 7.726, 23.905], [6.616, 0.888, 20.266], [6.687, 2.581, 18.251], [1.25, 7.731, 22.445], [9.11, 1.397, 18.696], [2.622, 0.728, 23.915], [2.795, 9.661, 19.763], [10.28, 9.174, 18.548], [3.919, 5.978, 23.541], [4.238, 0.415, 16.399], [6.502, 4.229, 22.439], [4.182, 2.393, 18.047], [10.314, 7.73, 23.969], [5.069, 4.228, 23.966], [2.625, 7.731, 23.917], [1.381, 0.695, 20.187], [1.495, 4.304, 20.3], [9.162, 9.478, 23.536], [2.659, 5.982, 21.96], [0.131, 2.48, 22.147], [5.378, 9.48, 22.149], [6.747, 4.218, 20.333], [9.164, 2.479, 23.537], [5.492, 0.731, 18.582], [3.32, 6.075, 16.402], [5.065, 0.729, 23.968], [5.53, 4.274, 18.557], [7.872, 0.731, 23.901], [10.312, 0.729, 23.965], [0.268, 7.486, 17.689], [1.269, 2.572, 18.302], [7.875, 4.231, 23.914], [9.49, 8.037, 16.246], [6.495, 0.73, 22.436], [7.906, 2.487, 21.953], [0.293, 0.505, 18.16], [0.134, 5.981, 22.152], [10.316, 4.227, 23.967], [4.006, 4.136, 19.908], [1.248, 0.73, 22.443], [9.163, 5.977, 23.539], [2.189, 10.0, 17.853], [6.135, 2.336, 15.586], [6.498, 7.73, 22.435], [4.751, 9.263, 19.014], [3.068, 9.338, 15.89], [6.901, 0.057, 17.338], [3.918, 0.869, 20.02], [2.657, 2.476, 21.962], [2.889, 5.91, 19.895], [5.379, 2.48, 22.148], [2.733, 2.466, 19.765], [1.866, 7.632, 16.323], [1.732, 5.122, 13.432], [2.077, 4.488, 15.853], [4.176, 6.039, 14.569], [8.43, 1.639, 14.34], [9.926, 6.472, 19.296], [5.977, 7.803, 18.149], [7.915, 1.553, 16.425], [5.006, 7.124, 13.137], [4.488, 6.38, 18.634], [3.484, 1.238, 12.021], [10.312, 0.934, 14.254], [4.423, 7.91, 16.535], [6.701, 10.488, 13.019], [8.802, 3.396, 16.746], [4.187, 2.478, 15.916], [7.123, 1.856, 12.318], [9.183, 7.236, 14.451], [4.651, 4.527, 16.76], [7.014, 5.68, 18.193], [6.782, 7.467, 20.155], [1.584, 10.285, 14.606], [9.308, 9.64, 13.533], [2.482, 10.224, 12.748], [7.777, 8.463, 11.71]]}, "structure_after_r2SCAN": {"cell_angstrom": [10.5, 10.5, 29.0], "elements": "O O O O O O O O Si O Si O O O Si O Si O O Si O Si O O Si Si Si O O O Si O O O Si O Si O O O Si O O O O O O O O Si Si Si Si O Si O O O O Si O O Si O Si O Si O O O Si Si Hf O O Hf Hf O O O O Hf O O O O O Hf O Hf O O O O Hf O O Hf O Hf O Hf O O O O O O Hf O O O O Hf Hf Hf O Hf O O Hf O O O Hf O Hf O O O Hf Hf O O Hf O Hf O O O Hf O Hf O O O O O O Po Zr Po O O Zr O O O Po Zr Po O O O O O Zr O", "tags": "001010101101101100101000000111100101010101101000101000101111001110101011212122221212212111121121211212122211222212112122112122122122112111121211111111111111111111111111", "positions_angstrom": [[5.346, 7.885, 5.35], [6.791, 5.822, 5.751], [1.346, 2.523, 13.993], [0.037, 2.566, 6.566], [9.164, 5.806, 11.912], [3.437, 4.273, 7.985], [1.203, 5.875, 10.992], [1.665, 0.792, 5.598], [7.808, 9.336, 13.031], [7.59, 1.253, 10.471], [1.586, 2.216, 6.36], [7.46, 4.965, 9.979], [7.418, 8.152, 14.149], [2.336, 8.826, 7.097], [8.422, 0.641, 9.225], [1.677, 2.583, 9.896], [7.77, 0.373, 6.199], [4.191, 5.452, 5.727], [2.153, 8.673, 11.486], [1.474, 7.513, 7.573], [6.5, 5.696, 12.358], [8.383, 5.905, 6.02], [7.542, 0.557, 7.795], [5.347, 9.317, 7.547], [9.937, 8.491, 5.81], [5.214, 8.133, 8.661], [2.143, 9.734, 5.736], [3.137, 3.929, 11.559], [3.877, 9.066, 13.742], [4.009, 8.595, 9.634], [0.891, 1.141, 10.158], [5.153, 6.782, 7.746], [8.458, 3.424, 7.886], [5.476, 2.836, 12.095], [2.932, 2.97, 8.8], [8.152, 3.559, 12.174], [5.375, 6.476, 6.149], [8.702, 9.575, 9.449], [8.534, 5.994, 7.646], [3.678, 6.441, 11.628], [9.028, 3.075, 6.388], [10.238, 4.457, 14.403], [9.97, 4.831, 9.497], [8.937, 9.77, 5.9], [9.4, 7.29, 9.967], [9.098, 7.178, 5.274], [3.725, 9.862, 5.294], [1.899, 6.135, 6.793], [9.97, 1.228, 9.331], [8.52, 4.809, 8.756], [8.101, 8.269, 10.099], [2.922, 4.879, 6.554], [5.168, 9.394, 5.918], [10.449, 7.977, 7.265], [1.328, 4.095, 14.335], [0.84, 8.941, 5.031], [6.615, 7.943, 9.489], [1.809, 10.346, 9.596], [0.718, 0.816, 11.791], [2.482, 5.366, 11.848], [6.382, 10.398, 5.485], [2.355, 1.893, 7.747], [2.399, 8.84, 9.906], [4.237, 2.561, 9.68], [9.307, 4.721, 15.693], [8.192, 1.866, 5.691], [4.09, 2.642, 11.307], [2.261, 3.598, 5.763], [1.698, 7.577, 9.151], [8.988, 4.465, 5.536], [10.152, 5.993, 10.613], [7.737, 4.989, 11.625], [4.095, 2.538, 23.222], [2.033, 5.841, 17.885], [2.806, 4.291, 23.592], [8.287, 5.931, 19.56], [1.43, 4.29, 22.122], [0.307, 9.54, 21.825], [8.087, 6.033, 21.631], [8.082, 9.535, 21.631], [8.16, 5.721, 15.131], [4.092, 9.538, 23.222], [9.405, 4.087, 19.427], [5.56, 6.039, 21.824], [5.246, 7.788, 23.643], [10.134, 0.795, 16.001], [2.833, 9.538, 21.639], [8.1, 2.49, 19.553], [2.262, 7.823, 19.817], [0.449, 4.391, 18.223], [10.308, 5.58, 16.659], [8.051, 7.787, 23.583], [6.787, 0.962, 19.948], [6.865, 2.637, 17.919], [1.429, 7.791, 22.124], [9.256, 1.415, 18.413], [2.801, 0.788, 23.593], [2.956, 9.722, 19.465], [10.557, 9.25, 18.337], [4.097, 6.038, 23.22], [4.399, 0.502, 16.033], [6.681, 4.289, 22.117], [4.359, 2.45, 17.729], [10.492, 7.791, 23.647], [5.248, 4.288, 23.644], [2.803, 7.791, 23.595], [1.565, 0.763, 19.883], [1.656, 4.352, 19.968], [9.34, 9.538, 23.214], [2.837, 6.042, 21.638], [0.31, 2.54, 21.826], [5.556, 9.54, 21.827], [6.908, 4.282, 20.007], [9.342, 2.539, 23.215], [5.648, 0.789, 18.302], [3.411, 6.094, 16.106], [5.243, 0.789, 23.646], [5.692, 4.348, 18.235], [8.05, 0.791, 23.58], [10.49, 0.789, 23.644], [0.441, 7.559, 17.447], [1.43, 2.61, 17.993], [8.053, 4.291, 23.592], [9.517, 8.093, 16.13], [6.673, 0.79, 22.114], [8.084, 2.547, 21.631], [0.462, 0.589, 17.859], [0.313, 6.041, 21.831], [10.495, 4.287, 23.646], [4.171, 4.18, 19.591], [1.427, 0.79, 22.122], [9.342, 6.037, 23.217], [2.387, 10.09, 17.542], [6.358, 2.382, 15.24], [6.676, 7.79, 22.114], [4.911, 9.322, 18.705], [3.224, 9.377, 15.68], [7.053, 0.085, 17.057], [4.086, 0.929, 19.724], [2.835, 2.536, 21.64], [3.06, 5.956, 19.591], [5.558, 2.54, 21.826], [2.902, 2.525, 19.448], [1.973, 7.67, 16.004], [1.856, 5.237, 13.316], [2.223, 4.43, 15.646], [4.288, 6.097, 14.299], [8.607, 1.677, 14.101], [10.088, 6.501, 18.975], [6.13, 7.856, 17.867], [8.106, 1.583, 16.204], [5.101, 7.147, 12.869], [4.697, 6.418, 18.423], [3.54, 1.242, 11.901], [10.475, 0.966, 13.938], [4.538, 7.917, 16.314], [6.732, 10.485, 13.015], [9.053, 3.426, 16.583], [4.419, 2.533, 15.598], [7.172, 1.875, 12.338], [9.254, 7.291, 14.347], [4.815, 4.602, 16.449], [7.187, 5.747, 17.87], [6.966, 7.545, 19.83], [1.689, 10.275, 14.432], [9.364, 9.636, 13.421], [2.604, 10.194, 12.624], [7.768, 8.456, 11.67]]}, "run_times": ["melt and quench of 2 cells with the learned potential PET-MAD, 64 runs (168 atoms): 2,238 to 5,325 s each on 4 vCPUs (AMD EPYC, Intel Xeon).", "r²SCAN relaxation, 127 runs (168 atoms): 553 to 5,381 s each on 16 vCPUs (AMD EPYC, Intel Xeon).", "HSE06 single point, 4 runs (168 atoms): 785 to 1,457 s each on 16 vCPUs (AMD EPYC, Intel Xeon)."]}